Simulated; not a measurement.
{"formula": "NiCu", "space_group": "P6_3/mmc", "property": "vacancy", "of": {"defect": "Ni vacancy", "ends_as": "Cu on Ni's site beside a vacancy of Cu", "charge": 0}, "method": {"name": "r²SCAN supercell, relaxed in a fixed cell", "program": "dft", "known_error": "In 25 pure metals the vacancy's energy was 0.3 eV from the measured one on average and up to 1.1 eV off; no alloy or metallic compound was checked, and of magnetic compounds only two oxides, whose O vacancies were 0.3 and 0.9 eV too high."}, "notes": ["It is in an antiferromagnetic supercell of 64 atoms that repeats every 9.6 Å."], "caution": "Some of these results are doubtful; see the notes after them.", "values": {"formation_energy_with_its_atom_put_in_its_element_eV": 1.19, "the_same_with_no_atom_moved_eV": 1.47, "element_as": "ferromagnetic fcc Ni (space group Fm-3m)", "change_of_net_moment_muB": 0.6}, "structure": {"cell": {"a": 2.478, "c": 8.193}, "sites": [["Ni", "2c", "1/3", "2/3", 0.25], ["Cu", "2a", 0, 0, 0]], "relaxed_in": "r²SCAN", "starting_structure": "a calculated one from the Alexandria database"}, "ground_state": {"method": "r²SCAN", "program": "dft", "energy_above_hull_meV_per_atom": 49, "magnetic_order": "antiferromagnetic", "kind_of_order_is_decided_in_this_method": false}, "notes_on_the_results": {"notes": ["Relaxing moves the nearest atoms: 6 Ni by 0.01 Å outwards; 6 Cu by up to 2.46 Å inwards. One Cu atom moves into the empty site and leaves its own, so the defect is an antisite beside a vacancy of Cu. The distances that shorten by 0.4 Å or more, to under 3.6 Å, are 1 Cu–Cu from 4.10 to 2.51 Å, 2 Cu–Cu from 4.79 to 2.53 Å, 2 Cu–Ni from 3.52 to 2.49 Å, 2 Cu–Ni from 4.30 to 2.51 Å, 2 Cu–Cu from 4.79 to 3.52 Å, 1 Cu–Cu from 4.29 to 3.52 Å and 1 more, which may include new bonds.", "A learned potential (PET-OMat) gave DFT its first guess, and found no other low minimum by pushing the atoms around this vacancy. The potential also relaxed nearby atoms of other elements into the empty site. Only its lowest result was a further starting structure for DFT, with one Cu moved in from 2.5 Å away. That led to the lowest form. A form with the site still empty could persist behind a barrier, which wasn't calculated. Such a search can miss a still lower form. Also relaxed: the same site from its first guess, 0.24 eV higher (its largest move is Cu's 0.05 Å).", "The crystal lies above a mixture that has elemental Ni, so Ni's chemical potential in it may be above the element's, which would raise the energy by as much.", "The remaining notes are on the crystal's structure and ground state.", "Another structure of this formula, one from the Materials Project in space group R-3m, lies 10 meV per atom below the crystal.", "The magnetic order is undecided, since the lowest states are too close to rank with confidence. DFT often gives a metal weak moments that the real one lacks, so this one's may not be real."]}, "run_times": {"this_property": ["The learned potential PET-OMat, relaxations of a supercell with a vacancy (63 atoms, 1 defect position): 29 s on 16 vCPUs (AMD EPYC).", "r²SCAN relaxation in a fixed cell (63 atoms, 3×3×3 k-mesh, spin-polarised, 4 steps): 2.0 min on 16 vCPUs (AMD EPYC).", "r²SCAN single point, 2 runs (4 atoms, spin-polarised): 11 s (432 k-points) and 58 s (3,456 k-points) on 4 vCPUs (AMD EPYC).", "r²SCAN single point, 2 runs (63 atoms, spin-polarised): 83 s (3×3×3 k-mesh) and 8.6 min (6×6×6 k-mesh) on 16 vCPUs (AMD EPYC).", "r²SCAN relaxation in a fixed cell, 2 runs (3×3×3 k-mesh, spin-polarised): 4.4 min (63 atoms, 4 steps) and 13 min (64 atoms, 5 steps) on 16 vCPUs (Intel Xeon).", "r²SCAN single point (63 atoms, 6×6×6 k-mesh, spin-polarised): 29 min on 32 vCPUs (Intel Xeon).", "r²SCAN single point (63 atoms, 3×3×3 k-mesh, spin-polarised): 9.5 min on 16 vCPUs (Intel Xeon).", "Together these used 26 vCPU-hours.", "Its runs, timed or not, include those on the perfect crystal, but not any shared ones behind its element's energy.", "Besides those, the learned potential PET-OMat, relaxations with an atom of another element moved into the empty site: 7 min on 16 vCPUs (AMD EPYC), for 64 vacancies at once."]}}